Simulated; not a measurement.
{"formula": "Li(XeF2)3(AsF6)", "space_group": "P2_1", "property": "spin–orbit splittings at the band edges", "method": {"name": "r²SCAN with spin–orbit coupling", "program": "dft", "known_error": "In our tests on 11 semiconductors with no atom heavier than tellurium, r²SCAN's split-off energies were typically 5% under the measured ones (in Carrier and Wei, arXiv:cond-mat/0403409), while its gaps are usually too narrow, and its spin splittings have had only one test against measurement (Sakano et al., arXiv:1205.3005)."}, "notes": ["The bands, and so the gap, were made self-consistent with spin–orbit coupling, with no atom moved.", "Coordinates of k are in the reciprocal axes of the conventional cell.", "The remaining notes are on the crystal's structure and ground state.", "The gap of a halide in r²SCAN+rVV10 is typically 25 to 35% too narrow, by our tests.", "With spin–orbit coupling a gap in r²SCAN+rVV10 is usually too narrow, so it needn't be nearer the real one than the gap without."], "values": {"r²SCAN_gap_without_the_coupling_eV": 3.7, "r²SCAN_gap_with_the_coupling_eV": 3.48, "valence_top_at": "near k = (0.42, 0, −0.38)", "conduction_bottom_at": "zone-boundary point k = (0.5, 0, −0.5)", "valence_spin_splitting_meV": 34, "valence_spin_splitting_coefficient_α_eV_Å": 0.15, "conduction_spin_splitting_meV": 0, "conduction_spin_splitting_coefficient_α_eV_Å": 0.07}, "structure": {"cell": {"a": 6.75, "b": 12.984, "c": 6.723, "beta": 94.02}, "sites": [["Li", "2a", 0.1826, 0.0042, 0.2771], ["As", "2a", 0.299, 0.7413, 0.1916], ["Xe", "2a", 0.189, 0.0116, 0.777], ["Xe", "2a", 0.2229, 0.2713, 0.3067], ["Xe", "2a", 0.315, 0.5114, 0.7247], ["F", "2a", 0.0419, 0.7426, 0.1896], ["F", "2a", 0.0717, 0.4733, 0.8653], ["F", "2a", 0.0767, 0.1377, 0.3633], ["F", "2a", 0.0932, 0.9437, 0.5174], ["F", "2a", 0.2825, 0.7427, 0.9323], ["F", "2a", 0.2777, 0.0755, 0.0407], ["F", "2a", 0.2984, 0.8781, 0.1855], ["F", "2a", 0.302, 0.6079, 0.1932], ["F", "2a", 0.3163, 0.7455, 0.4499], ["F", "2a", 0.3617, 0.4027, 0.2582], ["F", "2a", 0.4384, 0.047, 0.414], ["F", "2a", 0.4433, 0.2454, 0.8068]], "relaxed_in": "r²SCAN+rVV10", "starting_structure": "a measured one from the Crystallography Open Database"}, "ground_state": {"method": "r²SCAN+rVV10", "program": "dft", "energy_above_hull_meV_per_atom": 12, "magnetic_order": "none"}, "notes_on_the_results": {"notes": ["Without the coupling, the valence edge at the zone-boundary point k = (0.5, 0, −0.5) has three levels within 21 meV. With it, the second pair of levels there lies 33 meV lower than the first, and the third 140 meV lower. The closest fit to one threefold level has a split-off energy of 122 meV. That doesn't count as a value, since without the coupling another level lies only 33 meV beyond them, and may be among those pairs.", "Without the coupling, the conduction edge isn't a threefold level that lies clear of the other bands, so it gets no split-off energy.", "Spins at the valence edge: the band's two branches lie 34 meV apart. The edge lies 0.136 Å⁻¹ from the zone-boundary point k = (0.5, 0, −0.5), where time reversal makes them meet, and 11 meV higher than the band there. Near that point they part by 2αk, with a linear coefficient α of 0.15 eV Å roughly along [1 0 −1] and next to nothing across it. The spins keep mostly to one axis, roughly along [1 0 −1]. Their component along it makes up 91% of their squared length, with each direction of k weighted by its splitting squared. Rashba's pattern makes up 2% of the spins' squared length, with the same weights.", "Spins at the conduction edge: the band's two branches lie within 1 meV of each other. Near the zone-boundary point k = (0.5, 0, −0.5) they part by 2αk, with a linear coefficient α of 0.07 eV Å along [1 0 0], under 0.05 along [0 1 0], and next to nothing at right angles to both. The spins mix Rashba's pattern with a radial one. Their component along any one axis makes up at most 86% of their squared length, with each direction of k weighted by its splitting squared. Rashba's pattern makes up 59% of the spins' squared length, with the same weights.", "The remaining notes are on the crystal's structure and ground state.", "Its volume ends 6% smaller than in the measured structure from which it began. The calculation leaves out thermal and zero-point expansion."]}, "run_times": {"this_property": ["r²SCAN single point (34 atoms, 16 k-points): 42 s on 4 vCPUs (AMD EPYC).", "r²SCAN single point (34 atoms, 64 k-points): 36 s on 16 vCPUs (AMD EPYC).", "r²SCAN single point with band energies, 3 runs (34 atoms, 16 k-points): from 40 s (bands at 34 k-points) to 61 s (bands at 75 k-points) on 16 vCPUs (AMD EPYC), summing to 2.4 min.", "r²SCAN+SOC single point with band energies (34 atoms, 16 k-points, with a search for the band edges over many further k-points): 3.0 min on 16 vCPUs (AMD EPYC).", "Together these used 98 vCPU-minutes."]}}